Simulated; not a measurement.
{"material": "amorphous SiO₂/largely crystalline HfO₂ with an oxide layer of V, at 10.9×10¹⁴ cations/cm²", "family": "thinner and thicker dipole layers between amorphous silica and largely crystalline hafnia", "design": {"dopant": "V", "codopant": null, "share": 50, "cations": 12}, "added_cations_1e14_per_cm2": {"V": 10.88}, "method": "Learned potentials made this structure. NEP89 quenched the two films, and PET-MAD relaxed them, and then, with every mass set to 25 u, melted the middle of the stack at 5000 K, held it at 3200 K for 4.5 ps, cooled it to 1400 K in 9 ps and then to 100 K, and relaxed it. r²SCAN at 500 eV (PAW, Γ point, dipole correction) then relaxed it for up to 12 steps, towards 0.12 eV/Å. Atoms tagged 0 stayed where the potentials put them, and those tagged 2 moved as one body. The undoped stacks' and crystalline oxides' values were calculated beforehand in the DFT code, with the same PAW files. A threshold shift is the vacuum step of a blank, which is the same stack with a layer of HfO₂, less this stack's. Each film's order is measured by the strongest Bragg peak of its outermost 12 cations, which is 1 in a perfect crystal. With only that many atoms, even a glass has a sizeable peak by chance. They are mostly atoms that are held during the melt, so either film can be less ordered nearer the layer. A cell counts only if a chain of bonds to oxygen joins the silica to the hafnia. By our own rule, a bond is within 1.25 times the sum of two covalent radii, or 3.1 Å for Ag, Cd, Hg, Tl, Pb, Bi and Po. This test wasn't applied to the blank's cells, or to those of the check against measurements. The blank's layer has as many cations as this one. What HSE06 adds to the blank is taken from a blank with eight.", "check_against_measurements": "At this dose the method failed its check. With La, Al and Y, mean shifts from the blank were 0.37 V off, where predicting no shift gives 0.29, though the three came out in the measured order. From the stack with no layer, which wasn't the check's zero, they were 0.20 V off. The measured values were interpolated or scaled from other doses, and the other elements and quantities are unchecked at this one. No measured shift was compared for V.", "limits": "There is no silicon channel, gate metal or fixed charge, and the layer was put at the interface by hand. The potentials have no explicit long-range electrostatics. PET-MAD's energies favour large dipoles more than r²SCAN's do, so it probably exaggerates differences between layers. The slab's free faces can set its gap. The melt's height is fixed by an assumed volume for each oxide, which the added thickness mostly repeats.", "zero_of_the_shifts": "The blank only adds HfO₂ to HfO₂, which should shift nothing, yet its vacuum step lies 0.41 ± 0.05 V from that of the stack with no layer, for an unknown cause. So the zero of these shifts is unsure by about that much, and those from the blank were mostly more negative than the measured ones.", "threshold_shift_of_all_cells_V": {"mean": -0.652, "standard_error": 0.079, "cells": 111, "mean_from_the_stack_with_no_layer": -0.259}, "r2SCAN": {"vacuum_step_hafnia_less_silica_eV": -0.947, "slab_gap_eV": 1.598, "highest_filled_state_shares": {"Si": 0.0, "O": 0.95, "Hf": 0.05, "V": 0.0}, "lowest_empty_state_shares": {"Si": 0.0, "O": 0.24, "Hf": 0.03, "V": 0.73}, "threshold_shift_V": -0.897, "largest_force_left_eV_per_angstrom": 0.629, "dopants": {"V": {"effective_coordination_number": 4.07, "oxygen_bond_angstrom": 1.746, "share_of_its_oxygens_on_Si": 0.18, "share_of_its_oxygens_on_Hf": 0.62}}, "strongest_Bragg_peak_of_the_outermost": {"Hf": 1.0, "Si": 0.5}, "fewest_bonds_to_cut_to_part_the_films": 5, "Si_O_Si_bridges": 44, "oxygens_on_one_Si": 8, "O_O_bonds": 0}, "structure_from_the_learned_potentials": {"cell_angstrom": [10.5, 10.5, 32.0], "elements": "Si O O O O Si O Si O O O O O O O O Si O O O O Si Si O Si Si Si Si O O O O O O O O O Si O O O Si Si O O O Si O Si Si Si Si O O Si O O O O O O O Si Si O O Si Si O Si O O Hf O O O Hf O O Hf O Hf Hf Hf O O O Hf Hf Hf O O O O O O O O O O O Hf O Hf Hf O O O Hf Hf O Hf O Hf O O O O O Hf Hf O O O O O Hf O O O O Hf Hf O Hf O O O O O O O Hf Hf V O O V O V O O V V O O O O O O O O O O O V O O V V O O O O O V O O V O O V V O O O", "tags": "111110011001101000000000011101110111111111001001100110110110101100000001212111111121211212121212122122221121111111212222212221112212211122221222111111111111111111111111111111111111111111", "positions_angstrom": [[1.401, 9.285, 11.356], [2.046, 7.49, 15.238], [5.948, 6.984, 12.251], [1.185, 7.82, 10.772], [4.115, 0.182, 10.462], [8.188, 0.898, 6.954], [1.486, 5.811, 5.305], [3.945, 10.445, 12.047], [10.32, 5.884, 11.899], [5.612, 6.841, 7.302], [10.018, 4.666, 8.564], [9.533, 3.557, 11.023], [9.3, 4.135, 13.545], [2.063, 1.444, 7.925], [8.867, 9.17, 10.402], [3.98, 1.221, 5.976], [5.26, 0.381, 6.547], [0.76, 6.857, 7.62], [5.217, 0.581, 8.148], [10.128, 4.132, 6.058], [8.543, 2.496, 7.281], [6.962, 6.324, 8.1], [1.515, 7.2, 6.214], [6.756, 0.891, 6.142], [4.861, 9.972, 9.256], [1.257, 6.296, 11.259], [10.185, 2.108, 11.05], [6.655, 9.886, 13.584], [9.312, 0.175, 5.98], [3.491, 1.326, 12.694], [7.666, 5.164, 11.742], [2.554, 6.115, 12.19], [3.102, 7.544, 6.428], [0.122, 9.613, 12.298], [7.992, 9.488, 12.807], [2.754, 9.361, 12.243], [6.266, 9.397, 9.861], [8.979, 3.571, 15.006], [1.51, 10.319, 10.121], [10.473, 1.738, 9.489], [6.413, 5.799, 9.58], [3.683, 5.033, 12.628], [1.259, 4.335, 6.018], [4.125, 8.691, 8.563], [1.567, 5.478, 9.905], [7.865, 5.227, 7.235], [2.407, 1.551, 6.295], [3.313, 2.333, 22.986], [9.18, 4.732, 12.058], [0.943, 5.465, 8.442], [9.067, 4.085, 7.313], [7.742, 9.157, 9.245], [6.872, 9.164, 17.384], [0.387, 9.993, 7.844], [9.125, 9.958, 11.789], [7.376, 3.312, 15.182], [1.448, 0.438, 5.599], [9.072, 1.066, 11.605], [2.807, 3.737, 12.998], [7.754, 7.709, 8.533], [1.02, 2.086, 11.978], [8.077, 10.421, 8.299], [6.231, 5.708, 11.211], [2.229, 2.247, 13.059], [0.643, 8.482, 5.662], [5.111, 9.277, 6.223], [0.287, 9.986, 6.221], [4.492, 8.036, 7.106], [2.027, 2.975, 5.561], [0.948, 0.635, 8.845], [1.867, 4.512, 7.522], [9.635, 2.071, 15.141], [8.334, 9.769, 25.156], [4.165, 8.574, 17.723], [4.454, 9.762, 26.643], [8.699, 2.734, 23.029], [10.021, 1.116, 22.618], [0.582, 1.329, 17.239], [6.398, 2.017, 17.298], [10.405, 0.757, 19.164], [5.884, 1.758, 22.274], [7.196, 0.22, 21.431], [0.5, 1.007, 26.253], [3.251, 6.743, 16.964], [7.219, 1.02, 24.873], [2.177, 5.001, 16.996], [0.628, 9.815, 22.76], [5.751, 1.015, 26.267], [2.074, 6.438, 21.297], [3.092, 6.253, 25.162], [0.944, 8.094, 20.997], [1.645, 9.755, 26.681], [2.732, 5.79, 19.353], [4.454, 6.256, 26.644], [8.525, 6.356, 23.066], [1.646, 6.252, 26.681], [0.072, 9.93, 15.314], [6.899, 6.268, 26.695], [1.649, 2.753, 26.68], [5.014, 5.8, 17.657], [4.504, 4.512, 24.679], [0.502, 8.005, 26.258], [4.5, 1.01, 24.681], [0.501, 4.505, 26.257], [2.051, 2.824, 21.337], [1.445, 3.038, 19.187], [4.457, 2.764, 26.636], [5.674, 9.823, 22.523], [4.675, 2.226, 19.506], [10.007, 8.119, 22.544], [8.745, 7.655, 20.929], [2.145, 9.741, 21.308], [0.48, 6.363, 22.755], [9.969, 4.463, 22.598], [9.747, 1.019, 24.67], [3.96, 0.711, 18.261], [9.751, 8.014, 24.674], [4.504, 8.004, 24.684], [9.704, 9.768, 26.628], [5.751, 4.515, 26.269], [8.337, 6.268, 25.162], [5.336, 9.967, 12.675], [7.222, 8.016, 24.876], [6.9, 2.766, 26.689], [6.897, 9.766, 26.686], [8.511, 9.885, 22.922], [4.677, 8.009, 22.563], [3.707, 3.555, 20.562], [1.973, 1.005, 24.865], [9.705, 6.263, 26.635], [3.486, 8.175, 20.96], [8.335, 2.769, 25.158], [3.09, 9.756, 25.164], [0.675, 2.794, 22.881], [8.064, 8.3, 18.89], [3.261, 6.484, 22.92], [9.749, 4.517, 24.673], [1.978, 8.003, 24.872], [7.222, 4.522, 24.878], [1.974, 4.504, 24.867], [9.075, 0.861, 20.82], [9.707, 2.765, 26.63], [5.753, 8.012, 26.271], [3.09, 2.756, 25.159], [0.49, 1.063, 15.599], [8.937, 2.068, 18.464], [3.288, 9.808, 23.037], [5.563, 8.977, 16.358], [7.787, 4.35, 17.837], [6.239, 1.986, 15.437], [8.426, 4.798, 21.139], [2.253, 10.065, 16.382], [9.163, 6.114, 16.978], [2.973, 9.92, 17.9], [1.705, 1.803, 14.54], [9.753, 6.412, 18.46], [3.855, 3.307, 17.988], [4.702, 7.415, 15.634], [6.943, 0.794, 14.326], [6.663, 1.663, 19.834], [5.12, 10.476, 15.93], [1.636, 7.935, 17.617], [6.895, 6.553, 19.636], [1.784, 10.079, 19.18], [4.86, 2.546, 14.961], [6.42, 5.398, 18.455], [6.123, 6.67, 22.082], [6.033, 3.955, 19.349], [0.979, 8.4, 16.097], [7.71, 6.307, 21.496], [1.023, 1.073, 20.983], [4.441, 5.583, 13.948], [4.871, 4.812, 11.496], [9.606, 4.618, 16.07], [6.981, 5.996, 14.561], [4.477, 0.989, 22.695], [6.424, 8.649, 14.625], [1.107, 4.595, 21.259], [5.738, 6.819, 14.067], [7.577, 6.751, 17.228], [9.548, 9.581, 18.672], [7.405, 2.694, 18.508], [2.52, 4.219, 18.506], [3.737, 0.856, 20.97], [9.992, 7.419, 16.079], [6.952, 9.382, 20.072]]}, "structure_after_r2SCAN": {"cell_angstrom": [10.5, 10.5, 32.0], "elements": "Si O O O O Si O Si O O O O O O O O Si O O O O Si Si O Si Si Si Si O O O O O O O O O Si O O O Si Si O O O Si O Si Si Si Si O O Si O O O O O O O Si Si O O Si Si O Si O O Hf O O O Hf O O Hf O Hf Hf Hf O O O Hf Hf Hf O O O O O O O O O O O Hf O Hf Hf O O O Hf Hf O Hf O Hf O O O O O Hf Hf O O O O O Hf O O O O Hf Hf O Hf O O O O O O O Hf Hf V O O V O V O O V V O O O O O O O O O O O V O O V V O O O O O V O O V O O V V O O O", "tags": "111110011001101000000000011101110111111111001001100110110110101100000001212111111121211212121212122122221121111111212222212221112212211122221222111111111111111111111111111111111111111111", "positions_angstrom": [[1.371, 9.296, 11.356], [1.8, 7.603, 15.318], [5.933, 7.027, 12.339], [1.184, 7.857, 10.704], [4.077, 0.187, 10.435], [8.188, 0.898, 6.954], [1.486, 5.811, 5.305], [3.887, 10.475, 12.021], [10.278, 5.935, 11.74], [5.612, 6.841, 7.302], [10.018, 4.666, 8.564], [9.417, 3.551, 10.944], [9.477, 4.202, 13.435], [2.063, 1.444, 7.925], [8.853, 9.16, 10.408], [3.98, 1.221, 5.976], [5.26, 0.381, 6.547], [0.76, 6.857, 7.62], [5.217, 0.581, 8.148], [10.128, 4.132, 6.058], [8.543, 2.496, 7.281], [6.962, 6.324, 8.1], [1.515, 7.2, 6.214], [6.756, 0.891, 6.142], [4.861, 9.972, 9.256], [1.251, 6.338, 11.201], [10.132, 2.127, 11.001], [6.596, 9.946, 13.544], [9.312, 0.175, 5.98], [3.388, 1.339, 12.673], [7.644, 5.212, 11.798], [2.505, 6.18, 12.19], [3.102, 7.544, 6.428], [0.09, 9.584, 12.312], [7.949, 9.506, 12.81], [2.726, 9.363, 12.237], [6.264, 9.4, 9.863], [8.97, 3.55, 14.794], [1.481, 10.36, 10.15], [10.448, 1.738, 9.453], [6.422, 5.849, 9.617], [3.641, 5.103, 12.625], [1.259, 4.335, 6.018], [4.125, 8.691, 8.563], [1.612, 5.488, 9.883], [7.865, 5.227, 7.235], [2.407, 1.551, 6.295], [3.056, 2.881, 22.944], [9.176, 4.768, 11.963], [0.943, 5.465, 8.442], [9.067, 4.085, 7.313], [7.738, 9.158, 9.242], [6.586, 9.399, 17.326], [0.387, 9.993, 7.844], [9.098, 9.951, 11.794], [7.345, 3.473, 14.762], [1.448, 0.438, 5.599], [9.064, 1.056, 11.589], [2.78, 3.786, 12.927], [7.754, 7.709, 8.533], [0.966, 2.162, 11.924], [8.077, 10.421, 8.299], [6.218, 5.779, 11.26], [2.162, 2.317, 13.013], [0.643, 8.482, 5.662], [5.111, 9.277, 6.223], [0.287, 9.986, 6.221], [4.492, 8.036, 7.106], [2.027, 2.975, 5.561], [0.948, 0.635, 8.845], [1.867, 4.512, 7.522], [9.528, 2.013, 14.927], [8.038, 10.298, 25.084], [3.904, 8.947, 17.646], [4.157, 10.292, 26.57], [8.418, 3.234, 22.929], [9.746, 1.612, 22.556], [0.294, 1.677, 17.161], [6.559, 2.232, 17.02], [10.161, 1.201, 19.128], [5.473, 2.286, 21.875], [6.915, 0.724, 21.408], [0.203, 1.537, 26.181], [3.012, 7.095, 17.066], [6.922, 1.55, 24.801], [2.167, 5.264, 16.994], [0.332, 10.282, 22.687], [5.454, 1.544, 26.194], [1.839, 6.918, 21.19], [2.795, 6.783, 25.09], [0.678, 8.554, 20.901], [1.348, 10.285, 26.608], [2.589, 6.31, 19.218], [4.157, 6.786, 26.572], [8.291, 6.881, 22.998], [1.349, 6.782, 26.609], [0.029, 9.982, 15.439], [6.602, 6.798, 26.622], [1.352, 3.283, 26.608], [4.957, 6.254, 17.65], [4.207, 5.042, 24.607], [0.205, 8.535, 26.185], [4.203, 1.54, 24.609], [0.204, 5.035, 26.184], [1.797, 3.306, 21.28], [1.368, 3.375, 19.129], [4.16, 3.294, 26.564], [5.377, 10.436, 22.606], [4.566, 2.677, 19.684], [9.742, 8.564, 22.472], [8.491, 8.084, 20.822], [1.832, 10.223, 21.232], [0.253, 6.847, 22.68], [9.707, 4.968, 22.525], [9.45, 1.549, 24.597], [4.004, 1.108, 18.448], [9.454, 8.543, 24.602], [4.207, 8.534, 24.612], [9.407, 10.298, 26.555], [5.454, 5.045, 26.196], [8.04, 6.798, 25.09], [5.293, 10.018, 12.619], [6.925, 8.546, 24.804], [6.603, 3.296, 26.616], [6.6, 10.296, 26.614], [8.207, 10.391, 22.869], [4.399, 8.539, 22.515], [3.447, 4.139, 20.496], [1.676, 1.535, 24.793], [9.408, 6.793, 26.563], [3.243, 8.72, 20.89], [8.038, 3.299, 25.086], [2.793, 10.286, 25.091], [0.405, 3.307, 22.799], [7.702, 8.839, 18.93], [2.998, 7.03, 22.827], [9.452, 5.046, 24.601], [1.68, 8.533, 24.8], [6.925, 5.052, 24.806], [1.676, 5.034, 24.795], [8.799, 1.271, 20.77], [9.41, 3.294, 26.557], [5.456, 8.542, 26.199], [2.793, 3.286, 25.086], [0.434, 1.173, 15.592], [8.861, 2.702, 18.561], [2.991, 10.367, 22.959], [5.288, 9.212, 16.259], [7.532, 4.727, 17.531], [6.228, 2.194, 15.226], [8.117, 5.301, 21.104], [2.256, 10.798, 16.474], [9.091, 5.799, 17.122], [2.897, 10.443, 17.926], [1.598, 1.948, 14.502], [10.108, 5.645, 18.323], [3.839, 3.652, 18.055], [4.439, 7.655, 15.572], [6.872, 0.872, 14.241], [6.536, 1.973, 19.597], [4.876, 10.683, 15.767], [1.295, 8.304, 17.621], [6.393, 7.001, 19.782], [1.582, 10.583, 19.118], [4.817, 2.739, 14.821], [6.34, 5.896, 18.455], [5.877, 7.222, 22.2], [6.054, 4.287, 19.269], [0.546, 8.35, 16.106], [7.392, 6.799, 21.447], [0.717, 1.564, 20.944], [4.36, 5.658, 13.965], [4.852, 4.886, 11.524], [9.524, 4.48, 15.996], [6.782, 6.166, 14.846], [4.159, 1.47, 22.636], [6.3, 8.782, 14.644], [0.843, 5.09, 21.135], [5.597, 6.929, 14.16], [7.783, 7.024, 17.83], [9.216, 10.055, 18.65], [7.254, 3.043, 18.361], [2.483, 4.558, 18.547], [3.334, 1.394, 20.964], [9.737, 7.245, 16.14], [6.534, 9.819, 20.166]]}, "notes_on_the_results": {"note": "This is one small cell. Its step scatters from cell to cell by 0.6 to 1.2 V, depending on the layer, so only the mean of many is a prediction. A state's shares are as the DFT code divides it among the atoms, and another division would give other shares. In 27 of the 111 cells in the mean, cutting 3 bonds or fewer would part the two films. The other 84 have a mean shift of −0.61 ± 0.08 V."}, "run_times": ["melt and quench of 2 cells with the learned potential PET-MAD, 64 runs (186 atoms): 2,496 to 8,073 s each on 4 vCPUs (AMD EPYC, Intel Xeon).", "r²SCAN relaxation, 127 runs (186 atoms): 136 to 1,476 s each on 16 vCPUs (AMD EPYC, Intel Xeon).", "HSE06 single point, 4 runs (186 atoms): 783 to 1,793 s each on 16 vCPUs (AMD EPYC, Intel Xeon)."]}